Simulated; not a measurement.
{"material": "MoSi₂ on GaAs(001)", "family": "semiconductors under one contact", "design": {"semiconductor": "GaAs", "face": "(001)", "contact": "MoSi2"}, "name": "MoSi₂ on GaAs(001)", "semiconductor": "GaAs", "semiconductor_face": "(001)", "contact": "MoSi2", "contact_structure": "MoSi₂ type", "contact_space_group": "I4/mmm", "spin": "none, so any magnetic order is left out", "terminating_element": null, "segregated_element": null, "method": "Periodic cells of alternating semiconductor and contact, each with two interfaces and its own orientation of the contact, which takes the strain. The learned potential PET-MAD chose each cell's endings and arrangement. Our DFT code then relaxed all but the semiconductor's middle in r²SCAN (PAW, 480 eV). A barrier joins r²SCAN's Fermi level to the bulk's HSE06 band edges through the electrostatic potential in that middle, with spin–orbit coupling in the valence edge. It and the interface energy are means of the cell's two interfaces. The interface energy is against the bulk semiconductor and the strained contact, whose strain energy is the learned potential's, at the chemical potentials given, and against the pure element for any added atoms. A relaxation has settled once its forces are under 0.12 eV/Å and the next step promises under 0.03 eV, or once they are under 0.35 eV/Å and two steps have gained under 0.03 eV.", "check_against_measurements": {"summary": "The calculated electron barriers were compared with 84 published values, for cleanly laid metals and a few silicides on 16 semiconductors, and their difference between two semiconductors under one contact was 0.42 eV off (root mean square), or 0.38 eV without two partly finished cases. Diamond, SiC, GaN and ZnO were then set aside, as their barriers had been 0.6 to 1.2 eV off in separate checks of changing the contact, and on the other eleven it was 0.30 eV off, against 0.58 eV for predicting none, with barriers that were 0.16 eV too low on average, and nearly 0.4 eV on ZnS, ZnTe and CdTe. The difference between two contacts on one III–V crystal was worse than predicting none, and so was that between two nitrides or other such compounds on Si or Ge. On Ge, counting a later comparison, six of the seven contacts that were calculated under 0.35 eV measure 0.49 to 0.60. The ordered alloys, InAs, GaSb, AlSb, AlP, BP, BAs, BeTe, CdSe, the polar faces of CdS, compound contacts on any of these but Si and Ge, hole barriers, interface energies and the effect of changing the face are unchecked.", "properties": {"electron barrier": {"bar": "missed, with an error in a change of 0.42 eV, against a bar of 0.40 and 1.50 for predicting no change, once two partly finished cases are counted", "least_change_taken_as_resolved": "0.45 eV"}}, "failed": {"a barrier's change between two contacts on one III–V crystal": "an error in a change of 0.22 eV, against a bar of 0.40 and 0.17 for predicting no change", "a barrier's change between two nitrides or other such compounds on Si or Ge": "an error in a change of 0.36 eV, against a bar of 0.40 and 0.26 for predicting no change"}}, "notes": ["arsenic's chemical potential is against its layers as r²SCAN relaxed them, which lie much further apart than in grey arsenic", "every interface is clean and at 0 K; the search lets the outer 3 to 4 Å of each crystal mix, which for a reactive metal can take up most or all of the contact, as that may be only 11 Å thick", "the search is short and can miss the lowest arrangement, and the barriers have no image lowering or band bending", "the k-mesh is shifted to leave out the zone's centre, so states at a band's very edge aren't sampled; a negative barrier means that the Fermi level lies in the band, and its size is rough", "VASP supplied the band edges' small steps from the k-mesh to the true extrema, and the spin–orbit shift"], "caution": "Some of these results are doubtful; see the notes after them.", "electron_barrier_eV": 0.72, "hole_barrier_eV": 0.51, "hse06_band_gap_eV": 1.23, "interface_energy_J_per_m2": 2.16, "values_are": "means over the cells", "cells_without_a_result": 0, "barrier_standard_error_eV": 0.08, "barrier_standard_error_is": "from the 0.14 eV by which such a contact's cells usually scatter", "chemical_potentials_against_the_elements_eV": {"Ga": -0.45, "As": -0.45, "Mo": -0.71, "Si": -0.35}, "cells": [{"contact_face": "(001)", "contact_strains_percent": [-1.0, -1.0], "area_angstrom2": 80.4, "formula": "As41Ga40Mo32Si55", "electron_barrier_eV": 0.68, "hole_barrier_eV": 0.55, "interface_energy_J_per_m2": 2.21, "rough_electron_barriers_at_the_semiconductors_upper_and_lower_faces_from_the_field_in_its_middle_eV": [0.63, 0.73], "k_mesh": [4, 4, 1], "largest_force_eV_per_angstrom": 0.061, "relaxation_settled": true, "thickest_mixed_layer_angstrom": 0.0, "contact_atoms": 87, "contact_atoms_over_3.6_angstrom_from_the_semiconductors": 56, "structure_from_the_learned_potential": {"lattice_angstrom": [[4.01, 8.019, 0.0], [-8.019, 4.01, 0.0], [0.226, -3.803, 37.471]], "species": ["Si", "Si", "Si", "Si", "Si", "Si", "Si", "Si", "Mo", "Mo", "Mo", "Mo", "Mo", "Mo", "Mo", "Mo", "Si", "Si", "Si", "Si", "Si", "Si", "Ga", "Ga", "Ga", "Ga", "Ga", "As", "As", "As", "As", "As", "Ga", "Ga", "Ga", "Ga", "Ga", "As", "As", "As", "As", "As", "Ga", "Ga", "Ga", "Ga", "Ga", "As", "As", "As", "As", "As", "Ga", "Ga", "Ga", "Ga", "Ga", "As", "As", "As", "As", "As", "Ga", "Ga", "Ga", "Ga", "Ga", "As", "As", "As", "As", "As", "Ga", "Ga", "Ga", "Ga", "Ga", "As", "As", "As", "As", "As", "Ga", "Ga", "Ga", "Ga", "Ga", "As", "As", "As", "As", "As", "Ga", "As", "Ga", "Ga", "Ga", "As", "Ga", "As", "As", "As", "As", "Si", "Mo", "Mo", "Mo", "Mo", "Mo", "Mo", "Mo", "Mo", "Si", "Si", "Si", "Si", "Si", "Si", "Si", "Si", "Si", "Si", "Si", "Si", "Si", "Si", "Si", "Si", "Mo", "Mo", "Mo", "Mo", "Mo", "Mo", "Mo", "Mo", "Si", "Si", "Si", "Si", "Si", "Si", "Si", "Si", "Si", "Si", "Si", "Si", "Si", "Si", "Si", "Si", "Mo", "Mo", "Mo", "Mo", "Mo", "Mo", "Mo", "Mo", "Si", "Si", "Si", "Si", "Si", "Si", "Si", "Si"], "cartesian_positions_angstrom": [[1.012, 6.02, -13.839], [-1.024, 2.011, -13.838], [-0.009, 9.041, -13.808], [-4.012, 11.021, -13.807], [-3.028, 8.033, -13.802], [-5.006, 4.007, -13.798], [-2.023, 5.017, -13.759], [-6.01, 7.026, -13.759], [-0.007, 4.017, -12.605], [1.998, 8.028, -12.607], [-7.037, 4.988, -12.574], [-0.994, 7.056, -12.576], [-4.016, 6.022, -12.532], [-5.01, 9.059, -12.539], [-3.024, 2.986, -12.538], [-2.01, 10.031, -12.438], [0.852, 5.973, -11.329], [-0.862, 2.062, -11.325], [-3.989, 11.05, -11.232], [-0.028, 9.01, -11.232], [-2.975, 7.906, -11.235], [-5.063, 4.141, -11.218], [-6.067, 7.015, -10.972], [-1.966, 5.028, -10.973], [-2.002, 10.003, -9.661], [2.447, 6.056, -9.584], [-2.433, 1.94, -9.57], [-2.121, 7.81, -8.638], [-5.892, 4.179, -8.647], [-2.065, 4.12, -8.561], [-5.955, 7.896, -8.554], [2.002, 8.003, -8.255], [-0.002, 4.007, -7.203], [-3.986, 7.956, -7.088], [-4.027, 4.065, -7.092], [-7.899, 4.064, -7.063], [-0.129, 7.96, -7.058], [-4.025, 2.011, -5.7], [-4.01, 6.009, -5.62], [-3.992, 10.012, -5.701], [0.021, 2.055, -5.68], [-0.021, 5.957, -5.677], [2.005, 6.015, -4.253], [-2.005, 2.005, -4.253], [-2.005, 6.015, -4.253], [-2.005, 10.024, -4.253], [-6.015, 6.015, -4.253], [2.005, 8.019, -2.835], [-2.005, 4.01, -2.835], [-2.005, 8.019, -2.835], [-6.015, 4.01, -2.835], [2.005, 4.01, -2.835], [-4.01, 8.019, -1.418], [4.01, 8.019, -1.418], [0.0, 4.01, -1.418], [0.0, 8.019, -1.418], [-4.01, 4.01, -1.418], [-4.01, 10.024, 0.0], [0.0, 2.005, 0.0], [0.0, 6.015, 0.0], [-4.01, 2.005, 0.0], [-4.01, 6.015, 0.0], [-2.005, 6.015, 1.418], [-2.005, 10.024, 1.418], [-6.015, 6.015, 1.418], [2.005, 6.015, 1.418], [-2.005, 2.005, 1.418], [-2.005, 8.019, 2.835], [-6.015, 4.01, 2.835], [2.005, 4.01, 2.835], [2.005, 8.019, 2.835], [-2.005, 4.01, 2.835], [0.0, 4.01, 4.253], [0.0, 8.019, 4.253], [-4.01, 4.01, 4.253], [-4.01, 8.019, 4.253], [0.0, 0.0, 4.253], [0.036, 6.006, 5.713], [-4.104, 1.994, 5.634], [-3.941, 6.043, 5.688], [-4.053, 9.984, 5.698], [0.05, 2.031, 5.679], [-2.064, 2.025, 6.909], [-2.074, 9.798, 7.109], [-5.915, 6.108, 7.119], [-1.932, 6.136, 7.154], [2.006, 5.873, 7.203], [-6.04, 3.946, 8.328], [-2.146, 3.979, 8.375], [2.027, 8.083, 8.395], [-2.141, 7.99, 8.764], [-5.909, 7.976, 8.835], [-0.129, 3.249, 9.46], [0.048, 0.676, 9.623], [-4.109, 4.104, 9.828], [0.041, 8.288, 9.843], [-5.763, 8.152, 11.743], [-3.821, 2.206, 11.732], [-4.826, 5.367, 11.77], [-2.862, 9.245, 11.8], [-1.835, 6.21, 11.816], [1.19, 7.174, 11.836], [-0.698, 3.235, 11.868], [-7.771, 4.229, 12.029], [-1.81, 1.22, 13.242], [-0.784, 8.238, 13.262], [-5.795, 3.18, 13.271], [-4.796, 10.274, 13.274], [-2.733, 4.19, 13.292], [0.198, 5.247, 13.298], [-3.734, 7.252, 13.306], [-6.832, 6.21, 13.32], [-4.774, 5.214, 14.486], [-5.791, 8.235, 14.499], [-2.8, 9.25, 14.537], [-1.787, 6.221, 14.539], [-3.794, 2.217, 14.542], [1.213, 7.241, 14.55], [-7.801, 4.22, 14.564], [-0.779, 3.218, 14.575], [-2.788, 4.226, 15.845], [-0.793, 8.232, 15.844], [-3.789, 7.228, 15.846], [-4.798, 10.235, 15.846], [-5.789, 3.223, 15.847], [-1.792, 1.216, 15.849], [0.221, 5.23, 15.852], [-6.783, 6.228, 15.854], [-3.79, 2.217, 17.154], [1.22, 7.234, 17.157], [-7.801, 4.222, 17.155], [-2.786, 9.237, 17.159], [-1.784, 6.229, 17.164], [-0.784, 3.22, 17.164], [-5.793, 8.235, 17.154], [-4.788, 5.222, 17.158], [-1.786, 1.217, 18.443], [-4.793, 10.238, 18.436], [-5.795, 3.22, 18.44], [-0.784, 8.235, 18.44], [0.22, 5.226, 18.439], [-6.795, 6.227, 18.436], [-3.79, 7.23, 18.436], [-2.787, 4.223, 18.439], [-3.791, 2.219, 19.766], [1.221, 7.233, 19.763], [-7.8, 4.223, 19.764], [-2.789, 9.235, 19.762], [-1.786, 6.229, 19.762], [-0.783, 3.221, 19.765], [-5.795, 8.233, 19.756], [-4.793, 5.224, 19.759], [-5.791, 3.22, 21.04], [-0.782, 8.232, 21.052], [-1.79, 1.217, 21.04], [-4.795, 10.238, 21.034], [-3.787, 7.225, 21.043], [-2.789, 4.225, 21.052], [0.217, 5.232, 21.043], [-6.795, 6.228, 21.034], [-3.792, 2.218, 22.363], [1.222, 7.242, 22.353], [-7.801, 4.223, 22.343], [-2.784, 9.236, 22.346], [-1.786, 6.228, 22.349], [-0.787, 3.219, 22.346], [-5.795, 8.232, 22.339], [-4.794, 5.215, 22.351]]}, "structure_relaxed_in_r2scan": {"lattice_angstrom": [[4.01, 8.019, 0.0], [-8.019, 4.01, 0.0], [0.255, -3.801, 37.53]], "species": ["Si", "Si", "Si", "Si", "Si", "Si", "Si", "Si", "Mo", "Mo", "Mo", "Mo", "Mo", "Mo", "Mo", "Mo", "Si", "Si", "Si", "Si", "Si", "Si", "Ga", "Ga", "Ga", "Ga", "Ga", "As", "As", "As", "As", "As", "Ga", "Ga", "Ga", "Ga", "Ga", "As", "As", "As", "As", "As", "Ga", "Ga", "Ga", "Ga", "Ga", "As", "As", "As", "As", "As", "Ga", "Ga", "Ga", "Ga", "Ga", "As", "As", "As", "As", "As", "Ga", "Ga", "Ga", "Ga", "Ga", "As", "As", "As", "As", "As", "Ga", "Ga", "Ga", "Ga", "Ga", "As", "As", "As", "As", "As", "Ga", "Ga", "Ga", "Ga", "Ga", "As", "As", "As", "As", "As", "Ga", "As", "Ga", "Ga", "Ga", "As", "Ga", "As", "As", "As", "As", "Si", "Mo", "Mo", "Mo", "Mo", "Mo", "Mo", "Mo", "Mo", "Si", "Si", "Si", "Si", "Si", "Si", "Si", "Si", "Si", "Si", "Si", "Si", "Si", "Si", "Si", "Si", "Mo", "Mo", "Mo", "Mo", "Mo", "Mo", "Mo", "Mo", "Si", "Si", "Si", "Si", "Si", "Si", "Si", "Si", "Si", "Si", "Si", "Si", "Si", "Si", "Si", "Si", "Mo", "Mo", "Mo", "Mo", "Mo", "Mo", "Mo", "Mo", "Si", "Si", "Si", "Si", "Si", "Si", "Si", "Si"], "cartesian_positions_angstrom": [[1.018, 6.026, -13.856], [-1.034, 2.008, -13.856], [-0.01, 9.029, -13.827], [-4.013, 11.033, -13.827], [-3.039, 8.03, -13.823], [-4.997, 4.013, -13.822], [-2.01, 5.023, -13.804], [-6.023, 7.021, -13.803], [-0.007, 4.017, -12.608], [1.999, 8.027, -12.604], [-7.031, 4.989, -12.587], [-1.004, 7.054, -12.587], [-4.017, 6.02, -12.535], [-5.013, 9.064, -12.574], [-3.023, 2.982, -12.577], [-2.011, 10.03, -12.413], [0.884, 5.98, -11.362], [-0.9, 2.055, -11.363], [-4.002, 11.017, -11.258], [-0.016, 9.047, -11.258], [-3.004, 7.938, -11.266], [-5.036, 4.107, -11.257], [-6.078, 7.045, -10.956], [-1.957, 4.991, -10.954], [-1.998, 10.009, -9.677], [2.388, 6.101, -9.546], [-2.388, 1.912, -9.538], [-2.053, 7.797, -8.642], [-5.959, 4.205, -8.65], [-2.075, 4.138, -8.566], [-5.944, 7.888, -8.566], [2.003, 8.014, -8.159], [0.0, 4.009, -7.207], [-3.95, 7.952, -7.113], [-4.066, 4.074, -7.112], [-7.884, 4.046, -7.014], [-0.138, 7.981, -7.008], [-4.027, 2.037, -5.686], [-4.01, 6.014, -5.631], [-3.991, 9.991, -5.689], [0.016, 2.06, -5.668], [-0.015, 5.956, -5.665], [2.005, 6.015, -4.253], [-2.005, 2.005, -4.253], [-2.005, 6.015, -4.253], [-2.005, 10.024, -4.253], [-6.015, 6.015, -4.253], [2.005, 8.019, -2.835], [-2.005, 4.01, -2.835], [-2.005, 8.019, -2.835], [-6.015, 4.01, -2.835], [2.005, 4.01, -2.835], [-4.01, 8.019, -1.418], [4.01, 8.019, -1.418], [0.0, 4.01, -1.418], [0.0, 8.019, -1.418], [-4.01, 4.01, -1.418], [-4.01, 10.024, 0.0], [0.0, 2.005, 0.0], [0.0, 6.015, 0.0], [-4.01, 2.005, 0.0], [-4.01, 6.015, 0.0], [-2.005, 6.015, 1.418], [-2.005, 10.024, 1.418], [-6.015, 6.015, 1.418], [2.005, 6.015, 1.418], [-2.005, 2.005, 1.418], [-2.005, 8.019, 2.835], [-6.015, 4.01, 2.835], [2.005, 4.01, 2.835], [2.005, 8.019, 2.835], [-2.005, 4.01, 2.835], [0.0, 4.01, 4.253], [0.0, 8.019, 4.253], [-4.01, 4.01, 4.253], [-4.01, 8.019, 4.253], [0.0, 0.0, 4.253], [0.028, 6.007, 5.7], [-4.126, 1.994, 5.617], [-3.965, 6.038, 5.671], [-4.09, 9.996, 5.695], [0.035, 2.026, 5.683], [-2.095, 2.013, 6.908], [-2.099, 9.828, 7.084], [-5.934, 6.101, 7.124], [-1.957, 6.137, 7.113], [1.972, 5.904, 7.232], [-6.069, 3.96, 8.328], [-2.181, 3.996, 8.336], [1.898, 8.097, 8.427], [-2.22, 7.997, 8.683], [-5.962, 7.979, 8.85], [-0.184, 3.264, 9.448], [-0.025, 0.677, 9.601], [-4.121, 4.086, 9.844], [-0.142, 8.257, 9.958], [-5.64, 8.132, 11.626], [-3.818, 2.25, 11.664], [-4.821, 5.452, 11.694], [-2.893, 9.277, 11.74], [-1.801, 6.24, 11.777], [1.251, 7.167, 11.784], [-0.663, 3.231, 11.853], [-7.774, 4.236, 11.978], [-1.825, 1.212, 13.171], [-0.734, 8.232, 13.167], [-5.758, 3.173, 13.232], [-4.766, 10.275, 13.271], [-2.675, 4.184, 13.262], [0.273, 5.259, 13.248], [-3.686, 7.268, 13.289], [-6.816, 6.21, 13.311], [-4.744, 5.225, 14.459], [-5.754, 8.216, 14.502], [-2.766, 9.254, 14.515], [-1.747, 6.214, 14.51], [-3.764, 2.238, 14.522], [1.233, 7.248, 14.534], [-7.778, 4.225, 14.544], [-0.744, 3.225, 14.568], [-2.759, 4.231, 15.834], [-0.761, 8.235, 15.835], [-3.753, 7.229, 15.834], [-4.761, 10.234, 15.841], [-5.763, 3.228, 15.834], [-1.76, 1.218, 15.849], [0.26, 5.228, 15.84], [-6.75, 6.226, 15.845], [-3.76, 2.218, 17.14], [1.251, 7.238, 17.146], [-7.773, 4.226, 17.15], [-2.749, 9.239, 17.147], [-1.749, 6.23, 17.149], [-0.755, 3.22, 17.154], [-5.763, 8.236, 17.143], [-4.756, 5.221, 17.146], [-1.754, 1.22, 18.444], [-4.761, 10.238, 18.436], [-5.767, 3.224, 18.439], [-0.756, 8.234, 18.439], [0.25, 5.225, 18.439], [-6.767, 6.23, 18.437], [-3.759, 7.232, 18.435], [-2.757, 4.226, 18.44], [-3.763, 2.22, 19.785], [1.251, 7.234, 19.783], [-7.772, 4.225, 19.782], [-2.757, 9.239, 19.783], [-1.755, 6.23, 19.783], [-0.756, 3.222, 19.786], [-5.766, 8.236, 19.781], [-4.764, 5.225, 19.78], [-5.761, 3.223, 21.075], [-0.757, 8.234, 21.079], [-1.763, 1.217, 21.075], [-4.76, 10.239, 21.063], [-3.759, 7.226, 21.074], [-2.758, 4.227, 21.08], [0.245, 5.234, 21.076], [-6.772, 6.231, 21.062], [-3.764, 2.22, 22.384], [1.251, 7.234, 22.382], [-7.772, 4.225, 22.367], [-2.755, 9.238, 22.383], [-1.758, 6.23, 22.38], [-0.761, 3.223, 22.383], [-5.767, 8.235, 22.374], [-4.768, 5.226, 22.382]]}}, {"contact_face": "(112)", "contact_strains_percent": [-0.8, -1.0], "area_angstrom2": 80.4, "formula": "As39Ga38Mo28Si51", "electron_barrier_eV": 0.72, "hole_barrier_eV": 0.5, "interface_energy_J_per_m2": 2.22, "rough_electron_barriers_at_the_semiconductors_upper_and_lower_faces_from_the_field_in_its_middle_eV": [0.82, 0.63], "depth_of_the_deepest_atom_whose_bonding_differs_from_the_bulks_angstrom": 4.2, "k_mesh": [4, 4, 1], "largest_force_eV_per_angstrom": 0.095, "relaxation_settled": true, "thickest_mixed_layer_angstrom": 0.0, "contact_atoms": 79, "contact_atoms_over_3.6_angstrom_from_the_semiconductors": 49, "structure_from_the_learned_potential": {"lattice_angstrom": [[4.01, 8.019, 0.0], [-8.019, 4.01, 0.0], [-4.33, -1.594, 34.968]], "species": ["Si", "Si", "Si", "Si", "Mo", "Mo", "Mo", "Mo", "Si", "Si", "Si", "Si", "Si", "Si", "Si", "Si", "Mo", "Mo", "Mo", "Mo", "Si", "Si", "Si", "As", "As", "As", "As", "As", "Ga", "Ga", "Ga", "Ga", "Ga", "As", "As", "As", "As", "As", "Ga", "Ga", "Ga", "Ga", "Ga", "As", "As", "As", "As", "As", "Ga", "Ga", "Ga", "Ga", "Ga", "As", "As", "As", "As", "As", "Ga", "Ga", "Ga", "Ga", "Ga", "As", "As", "As", "As", "As", "Ga", "Ga", "Ga", "Ga", "Ga", "As", "As", "As", "As", "As", "Ga", "Ga", "Ga", "Ga", "Ga", "As", "As", "As", "As", "As", "Ga", "Ga", "Ga", "Ga", "Ga", "As", "As", "Ga", "As", "As", "Ga", "Ga", "Mo", "Mo", "Mo", "Mo", "Si", "Si", "Si", "Si", "Si", "Si", "Si", "Si", "Mo", "Mo", "Mo", "Mo", "Si", "Si", "Si", "Si", "Si", "Si", "Si", "Si", "Mo", "Mo", "Mo", "Mo", "Si", "Si", "Si", "Si", "Si", "Si", "Si", "Si", "Mo", "Mo", "Mo", "Mo", "Si", "Si", "Si", "Si", "Si", "Si", "Si", "Si", "Mo", "Mo", "Mo", "Mo", "Si", "Si", "Si", "Si"], "cartesian_positions_angstrom": [[-4.682, 9.843, -15.927], [-6.711, 5.81, -15.883], [-2.703, 3.834, -15.861], [-0.67, 7.807, -15.855], [-5.209, 3.826, -15.334], [-1.178, 1.821, -15.303], [-3.179, 7.798, -15.296], [0.819, 5.813, -15.225], [-5.621, 7.795, -14.673], [0.28, 9.869, -14.584], [-7.661, 3.847, -14.491], [-1.692, 5.876, -14.438], [-4.258, 5.76, -14.105], [-0.386, 3.801, -14.009], [-2.176, 9.847, -13.997], [1.834, 7.739, -13.8], [-4.616, 9.764, -13.41], [-6.701, 5.968, -13.322], [-0.695, 7.923, -13.285], [-2.811, 3.801, -13.286], [-1.375, 1.836, -12.818], [-3.112, 7.917, -12.667], [1.347, 4.58, -12.62], [0.008, 9.955, -11.608], [-3.913, 5.798, -11.616], [0.015, 6.209, -11.402], [-4.041, 10.629, -11.142], [0.013, 1.129, -11.074], [-1.903, 10.128, -10.002], [-5.858, 5.958, -10.008], [-1.934, 5.902, -9.973], [-2.199, 1.84, -9.888], [1.933, 6.21, -9.834], [2.015, 4.024, -8.66], [-2.018, 8.019, -8.636], [-2.003, 3.922, -8.557], [-5.927, 4.026, -8.466], [1.944, 8.044, -8.289], [-4.006, 8.024, -7.179], [0.025, 3.973, -7.161], [-3.955, 4.016, -7.05], [-7.973, 4.025, -7.05], [-0.115, 8.01, -7.036], [-4.026, 2.006, -5.649], [-3.997, 6.045, -5.688], [-4.003, 10.001, -5.694], [0.016, 2.023, -5.668], [-0.014, 5.971, -5.689], [2.005, 6.015, -4.253], [-2.005, 2.005, -4.253], [-2.005, 6.015, -4.253], [-2.005, 10.024, -4.253], [-6.015, 6.015, -4.253], [2.005, 8.019, -2.835], [-2.005, 4.01, -2.835], [-2.005, 8.019, -2.835], [-6.015, 4.01, -2.835], [2.005, 4.01, -2.835], [-4.01, 8.019, -1.418], [4.01, 8.019, -1.418], [0.0, 4.01, -1.418], [0.0, 8.019, -1.418], [-4.01, 4.01, -1.418], [-4.01, 10.024, 0.0], [0.0, 2.005, 0.0], [0.0, 6.015, 0.0], [-4.01, 2.005, 0.0], [-4.01, 6.015, 0.0], [-2.005, 6.015, 1.418], [-2.005, 10.024, 1.418], [-6.015, 6.015, 1.418], [2.005, 6.015, 1.418], [-2.005, 2.005, 1.418], [-2.005, 8.019, 2.835], [-6.015, 4.01, 2.835], [2.005, 4.01, 2.835], [2.005, 8.019, 2.835], [-2.005, 4.01, 2.835], [0.0, 4.01, 4.253], [0.0, 8.019, 4.253], [-4.01, 4.01, 4.253], [-4.01, 8.019, 4.253], [0.0, 0.0, 4.253], [-0.042, 6.031, 5.542], [-3.97, 2.056, 5.752], [-4.138, 5.982, 5.654], [-3.812, 10.052, 5.731], [0.068, 1.935, 5.746], [2.012, 5.964, 6.768], [-2.08, 6.222, 6.851], [-1.942, 1.937, 7.168], [-5.956, 5.5, 7.308], [-1.533, 10.278, 7.707], [-5.803, 7.987, 8.239], [-1.357, 4.382, 8.385], [-3.999, 10.487, 8.783], [1.723, 7.757, 8.616], [-1.79, 7.89, 8.574], [-3.65, 4.274, 9.159], [0.444, 2.194, 9.196], [-6.07, 4.082, 9.772], [-2.047, 2.15, 9.896], [-0.087, 6.239, 9.958], [-3.959, 8.155, 10.008], [3.463, 8.219, 10.592], [-0.496, 10.211, 10.543], [1.529, 4.31, 10.576], [-2.489, 6.272, 10.686], [-5.054, 6.156, 11.063], [-3.002, 10.135, 11.189], [-1.03, 4.19, 11.177], [0.939, 8.203, 11.216], [0.481, 2.19, 11.847], [-3.529, 4.178, 11.893], [-1.504, 8.199, 11.975], [2.476, 6.199, 11.927], [-6.033, 4.195, 12.43], [-0.016, 6.194, 12.49], [-2.023, 2.197, 12.493], [-4.035, 8.182, 12.513], [3.488, 8.194, 13.172], [-0.523, 10.212, 13.175], [1.479, 4.174, 13.178], [-2.527, 6.179, 13.218], [-5.036, 6.19, 13.83], [-1.016, 4.187, 13.838], [-3.026, 10.215, 13.827], [0.99, 8.209, 13.845], [2.492, 6.202, 14.456], [-1.515, 8.215, 14.477], [0.492, 2.194, 14.438], [-3.526, 4.203, 14.466], [-6.029, 4.197, 15.128], [-2.024, 2.193, 15.128], [-4.026, 8.2, 15.135], [-0.016, 6.2, 15.141], [-2.52, 6.208, 15.801], [1.495, 4.2, 15.784], [-0.514, 10.226, 15.791], [3.499, 8.216, 15.773], [-3.01, 10.236, 16.44], [0.995, 8.23, 16.436], [-5.011, 6.219, 16.443], [-1.01, 4.222, 16.435], [-3.517, 4.217, 17.139], [0.498, 2.204, 17.086], [-1.515, 8.215, 17.097], [2.494, 6.209, 17.098], [-0.012, 6.225, 17.738], [-4.003, 8.225, 17.749], [-2.012, 2.216, 17.722], [-6.017, 4.222, 17.749], [-0.5, 10.253, 18.401], [3.506, 8.233, 18.338], [-2.504, 6.242, 18.458], [1.514, 4.222, 18.388]]}, "structure_relaxed_in_r2scan": {"lattice_angstrom": [[4.01, 8.019, 0.0], [-8.019, 4.01, 0.0], [-4.35, -1.683, 34.952]], "species": ["Si", "Si", "Si", "Si", "Mo", "Mo", "Mo", "Mo", "Si", "Si", "Si", "Si", "Si", "Si", "Si", "Si", "Mo", "Mo", "Mo", "Mo", "Si", "Si", "Si", "As", "As", "As", "As", "As", "Ga", "Ga", "Ga", "Ga", "Ga", "As", "As", "As", "As", "As", "Ga", "Ga", "Ga", "Ga", "Ga", "As", "As", "As", "As", "As", "Ga", "Ga", "Ga", "Ga", "Ga", "As", "As", "As", "As", "As", "Ga", "Ga", "Ga", "Ga", "Ga", "As", "As", "As", "As", "As", "Ga", "Ga", "Ga", "Ga", "Ga", "As", "As", "As", "As", "As", "Ga", "Ga", "Ga", "Ga", "Ga", "As", "As", "As", "As", "As", "Ga", "Ga", "Ga", "Ga", "Ga", "As", "As", "Ga", "As", "As", "Ga", "Ga", "Mo", "Mo", "Mo", "Mo", "Si", "Si", "Si", "Si", "Si", "Si", "Si", "Si", "Mo", "Mo", "Mo", "Mo", "Si", "Si", "Si", "Si", "Si", "Si", "Si", "Si", "Mo", "Mo", "Mo", "Mo", "Si", "Si", "Si", "Si", "Si", "Si", "Si", "Si", "Mo", "Mo", "Mo", "Mo", "Si", "Si", "Si", "Si", "Si", "Si", "Si", "Si", "Mo", "Mo", "Mo", "Mo", "Si", "Si", "Si", "Si"], "cartesian_positions_angstrom": [[-4.654, 9.873, -15.912], [-6.698, 5.831, -15.874], [-2.672, 3.847, -15.873], [-0.645, 7.831, -15.853], [-5.178, 3.842, -15.319], [-1.171, 1.836, -15.273], [-3.158, 7.818, -15.279], [0.834, 5.831, -15.205], [-5.606, 7.804, -14.648], [0.292, 9.875, -14.56], [-7.61, 3.853, -14.419], [-1.684, 5.889, -14.401], [-4.254, 5.805, -14.092], [-0.365, 3.835, -13.979], [-2.157, 9.823, -14.016], [1.859, 7.742, -13.828], [-4.607, 9.765, -13.426], [-6.715, 5.972, -13.278], [-0.65, 7.917, -13.276], [-2.823, 3.8, -13.279], [-1.327, 1.879, -12.829], [-3.08, 7.93, -12.644], [1.371, 4.586, -12.602], [0.043, 9.964, -11.592], [-3.88, 5.768, -11.63], [-0.003, 6.206, -11.388], [-4.063, 10.537, -11.111], [-0.027, 1.032, -11.071], [-1.898, 10.133, -9.991], [-5.904, 5.997, -10.095], [-1.894, 5.909, -9.918], [-2.199, 1.823, -9.859], [1.903, 6.183, -9.804], [2.0, 4.006, -8.645], [-2.019, 8.032, -8.61], [-2.011, 3.913, -8.533], [-5.936, 4.064, -8.493], [1.941, 8.024, -8.263], [-4.015, 8.024, -7.17], [0.02, 3.962, -7.148], [-3.973, 4.024, -7.055], [-7.962, 4.021, -7.056], [-0.123, 8.006, -7.016], [-4.03, 2.013, -5.649], [-4.0, 6.046, -5.682], [-4.003, 10.005, -5.69], [0.013, 2.012, -5.66], [-0.014, 5.964, -5.68], [2.005, 6.015, -4.253], [-2.005, 2.005, -4.253], [-2.005, 6.015, -4.253], [-2.005, 10.024, -4.253], [-6.015, 6.015, -4.253], [2.005, 8.019, -2.835], [-2.005, 4.01, -2.835], [-2.005, 8.019, -2.835], [-6.015, 4.01, -2.835], [2.005, 4.01, -2.835], [-4.01, 8.019, -1.418], [4.01, 8.019, -1.418], [0.0, 4.01, -1.418], [0.0, 8.019, -1.418], [-4.01, 4.01, -1.418], [-4.01, 10.024, 0.0], [0.0, 2.005, 0.0], [0.0, 6.015, 0.0], [-4.01, 2.005, 0.0], [-4.01, 6.015, 0.0], [-2.005, 6.015, 1.418], [-2.005, 10.024, 1.418], [-6.015, 6.015, 1.418], [2.005, 6.015, 1.418], [-2.005, 2.005, 1.418], [-2.005, 8.019, 2.835], [-6.015, 4.01, 2.835], [2.005, 4.01, 2.835], [2.005, 8.019, 2.835], [-2.005, 4.01, 2.835], [0.0, 4.01, 4.253], [0.0, 8.019, 4.253], [-4.01, 4.01, 4.253], [-4.01, 8.019, 4.253], [0.0, 0.0, 4.253], [-0.084, 6.036, 5.537], [-3.997, 2.052, 5.735], [-4.154, 5.986, 5.662], [-3.826, 10.046, 5.742], [0.086, 1.961, 5.735], [1.97, 6.05, 6.763], [-2.099, 6.236, 6.88], [-1.958, 1.974, 7.125], [-5.941, 5.51, 7.348], [-1.621, 10.298, 7.67], [-5.874, 8.093, 8.262], [-1.358, 4.411, 8.444], [-4.053, 10.514, 8.884], [1.711, 7.837, 8.59], [-1.761, 7.927, 8.578], [-3.653, 4.343, 9.134], [0.478, 2.207, 9.178], [-6.037, 4.114, 9.81], [-2.001, 2.195, 9.886], [-0.005, 6.238, 9.931], [-3.962, 8.147, 9.972], [3.488, 8.27, 10.616], [-0.448, 10.242, 10.51], [1.52, 4.285, 10.606], [-2.43, 6.257, 10.642], [-5.028, 6.137, 11.048], [-2.947, 10.124, 11.152], [-0.99, 4.184, 11.168], [0.975, 8.219, 11.191], [0.516, 2.195, 11.864], [-3.48, 4.163, 11.885], [-1.467, 8.19, 11.928], [2.502, 6.192, 11.894], [-6.003, 4.179, 12.436], [0.012, 6.179, 12.483], [-1.987, 2.178, 12.495], [-3.994, 8.158, 12.481], [3.523, 8.186, 13.171], [-0.491, 10.198, 13.154], [1.521, 4.167, 13.18], [-2.501, 6.17, 13.18], [-5.006, 6.174, 13.822], [-0.99, 4.174, 13.834], [-3.002, 10.192, 13.804], [1.017, 8.184, 13.826], [2.517, 6.172, 14.444], [-1.495, 8.182, 14.454], [0.514, 2.171, 14.445], [-3.503, 4.177, 14.458], [-6.008, 4.168, 15.127], [-2.004, 2.164, 15.122], [-4.004, 8.169, 15.125], [0.003, 6.172, 15.135], [-2.504, 6.171, 15.796], [1.512, 4.166, 15.782], [-0.498, 10.184, 15.775], [3.514, 8.176, 15.766], [-3.0, 10.182, 16.424], [1.004, 8.179, 16.428], [-5.005, 6.167, 16.429], [-1.002, 4.168, 16.422], [-3.505, 4.163, 17.139], [0.504, 2.153, 17.09], [-1.506, 8.159, 17.082], [2.501, 6.165, 17.094], [-0.004, 6.165, 17.726], [-4.006, 8.167, 17.736], [-2.012, 2.153, 17.727], [-6.008, 4.156, 17.744], [-0.506, 10.183, 18.398], [3.515, 8.158, 18.346], [-2.5, 6.167, 18.452], [1.509, 4.16, 18.384]]}}, {"contact_face": "(101)", "contact_strains_percent": [0.2, -5.1], "area_angstrom2": 64.3, "formula": "As36Ga32Mo25Si48", "electron_barrier_eV": 0.75, "hole_barrier_eV": 0.47, "interface_energy_J_per_m2": 2.04, "k_mesh": [4, 4, 1], "largest_force_eV_per_angstrom": 0.104, "relaxation_settled": true, "thickest_mixed_layer_angstrom": 0.0, "contact_atoms": 73, "contact_atoms_over_3.6_angstrom_from_the_semiconductors": 55, "structure_from_the_learned_potential": {"lattice_angstrom": [[-8.019, 0.0, 0.0], [-4.01, -8.019, 0.0], [0.57, -0.785, 39.319]], "species": ["Si", "Si", "Si", "Si", "Si", "Si", "Si", "Si", "Si", "Si", "Mo", "Mo", "Mo", "Mo", "Mo", "Si", "Si", "Si", "As", "As", "As", "As", "Ga", "Ga", "Ga", "Ga", "As", "As", "As", "As", "Ga", "Ga", "Ga", "Ga", "As", "As", "As", "As", "Ga", "Ga", "Ga", "Ga", "As", "As", "As", "As", "Ga", "Ga", "Ga", "Ga", "As", "As", "As", "As", "Ga", "Ga", "Ga", "Ga", "As", "As", "As", "As", "Ga", "Ga", "Ga", "Ga", "As", "As", "As", "As", "Ga", "Ga", "Ga", "Ga", "As", "As", "As", "As", "Ga", "Ga", "Ga", "Ga", "As", "As", "As", "As", "Si", "Si", "Si", "Si", "Si", "Mo", "Mo", "Mo", "Mo", "Mo", "Si", "Si", "Si", "Si", "Si", "Si", "Si", "Si", "Si", "Si", "Mo", "Mo", "Mo", "Mo", "Mo", "Si", "Si", "Si", "Si", "Si", "Si", "Si", "Si", "Si", "Si", "Mo", "Mo", "Mo", "Mo", "Mo", "Si", "Si", "Si", "Si", "Si", "Si", "Si", "Si", "Si", "Si", "Mo", "Mo", "Mo", "Mo", "Mo"], "cartesian_positions_angstrom": [[-4.173, -0.823, -15.556], [-4.171, -7.218, -15.556], [-4.176, -4.021, -15.541], [-8.179, -5.616, -15.496], [-8.178, -2.422, -15.495], [-6.458, -0.828, -14.593], [-6.46, -7.211, -14.597], [-6.465, -4.021, -14.58], [-10.484, -5.594, -14.519], [-2.465, -2.442, -14.52], [-8.777, -7.23, -13.651], [-0.759, -0.806, -13.652], [-4.736, -5.616, -13.645], [-4.738, -2.428, -13.645], [-8.741, -4.017, -13.476], [-11.085, -7.368, -12.696], [-3.066, -0.676, -12.696], [-3.086, -4.023, -12.523], [-8.108, -5.817, -11.606], [-8.108, -2.218, -11.608], [-3.925, -2.223, -11.11], [-3.924, -5.831, -11.109], [-6.156, -5.975, -10.025], [-6.155, -2.056, -10.024], [-9.82, -5.944, -9.843], [-1.8, -2.077, -9.845], [-6.019, -0.028, -8.587], [-6.019, -7.998, -8.585], [-6.078, -4.015, -8.527], [-9.983, -4.012, -8.377], [-4.014, -0.04, -7.136], [-4.012, -7.983, -7.136], [-4.05, -4.011, -7.096], [-7.998, -4.011, -6.998], [-4.015, -6.012, -5.681], [-8.014, -6.058, -5.673], [-8.014, -1.966, -5.673], [-4.015, -2.011, -5.68], [-6.015, -2.005, -4.253], [-2.005, -2.005, -4.253], [-6.015, -6.015, -4.253], [-10.024, -6.015, -4.253], [-6.015, 0.0, -2.835], [-2.005, 0.0, -2.835], [-6.015, -4.01, -2.835], [-2.005, -4.01, -2.835], [-4.01, -4.01, -1.418], [-8.019, -4.01, -1.418], [0.0, 0.0, -1.418], [-4.01, 0.0, -1.418], [-4.01, -2.005, 0.0], [-8.019, -2.005, 0.0], [-4.01, -6.015, 0.0], [-8.019, -6.015, 0.0], [-10.024, -6.015, 1.418], [-6.015, -6.015, 1.418], [-6.015, -2.005, 1.418], [-2.005, -2.005, 1.418], [-2.005, -4.01, 2.835], [-6.015, -4.01, 2.835], [-6.015, 0.0, 2.835], [-2.005, 0.0, 2.835], [-8.019, -8.019, 4.253], [-4.01, -8.019, 4.253], [-4.01, -4.01, 4.253], [-8.019, -4.01, 4.253], [-8.01, -6.038, 5.706], [-4.015, -6.026, 5.644], [-4.0, -1.983, 5.707], [-8.024, -1.994, 5.645], [-10.065, -6.048, 7.077], [-6.055, -1.966, 7.078], [-5.968, -6.063, 7.11], [-1.957, -1.952, 7.111], [-2.053, -4.013, 8.432], [-6.064, -4.005, 8.432], [-10.106, -8.017, 8.579], [-1.863, 0.001, 8.639], [-4.069, -3.824, 9.81], [-8.013, -8.018, 9.794], [-8.081, -4.197, 9.812], [-7.909, -0.0, 10.377], [-4.062, -1.856, 11.298], [-8.071, -6.161, 11.3], [-8.023, -2.417, 11.384], [-4.013, -5.602, 11.384], [-2.388, -1.597, 12.876], [-6.398, -6.425, 12.877], [-6.392, -3.172, 12.884], [-10.401, -4.849, 12.886], [-10.441, -8.02, 12.939], [-8.783, -3.172, 13.837], [-4.774, -4.847, 13.837], [-4.767, -1.606, 13.854], [-8.776, -6.414, 13.853], [-4.767, -8.018, 13.888], [-7.063, -4.808, 14.764], [-3.053, -3.208, 14.764], [-7.066, -8.018, 14.782], [-7.05, -1.605, 14.795], [-11.059, -6.412, 14.796], [-5.341, -6.422, 15.768], [-1.331, -1.593, 15.768], [-5.339, -3.207, 15.774], [-9.348, -4.807, 15.775], [-9.353, -8.017, 15.784], [-7.636, -3.207, 16.792], [-3.626, -4.811, 16.794], [-7.636, -6.412, 16.798], [-11.645, -8.018, 16.809], [-3.626, -1.605, 16.797], [-1.908, -3.202, 17.778], [-5.918, -4.811, 17.779], [-9.926, -6.411, 17.787], [-5.918, -8.017, 17.782], [-5.917, -1.603, 17.787], [-4.189, -3.204, 18.768], [-8.198, -4.806, 18.769], [-4.19, -6.412, 18.77], [-8.198, -8.015, 18.77], [-8.199, -1.601, 18.771], [-6.479, -3.205, 19.768], [-2.467, -4.808, 19.772], [-6.479, -6.412, 19.769], [-10.488, -8.015, 19.77], [-2.47, -1.603, 19.768], [-8.764, -3.206, 20.78], [-4.758, -4.807, 20.769], [-8.764, -6.408, 20.78], [-4.756, -8.019, 20.774], [-4.756, -1.595, 20.774], [-3.03, -3.205, 21.762], [-7.042, -4.805, 21.772], [-11.049, -6.406, 21.762], [-7.039, -8.009, 21.77], [-7.039, -1.602, 21.769], [-5.326, -3.209, 22.73], [-9.329, -4.806, 22.761], [-5.326, -6.404, 22.731], [-9.335, -8.005, 22.735], [-1.316, -1.609, 22.734]]}, "structure_relaxed_in_r2scan": {"lattice_angstrom": [[-8.019, 0.0, 0.0], [-4.01, -8.019, 0.0], [0.504, -0.791, 39.37]], "species": ["Si", "Si", "Si", "Si", "Si", "Si", "Si", "Si", "Si", "Si", "Mo", "Mo", "Mo", "Mo", "Mo", "Si", "Si", "Si", "As", "As", "As", "As", "Ga", "Ga", "Ga", "Ga", "As", "As", "As", "As", "Ga", "Ga", "Ga", "Ga", "As", "As", "As", "As", "Ga", "Ga", "Ga", "Ga", "As", "As", "As", "As", "Ga", "Ga", "Ga", "Ga", "As", "As", "As", "As", "Ga", "Ga", "Ga", "Ga", "As", "As", "As", "As", "Ga", "Ga", "Ga", "Ga", "As", "As", "As", "As", "Ga", "Ga", "Ga", "Ga", "As", "As", "As", "As", "Ga", "Ga", "Ga", "Ga", "As", "As", "As", "As", "Si", "Si", "Si", "Si", "Si", "Mo", "Mo", "Mo", "Mo", "Mo", "Si", "Si", "Si", "Si", "Si", "Si", "Si", "Si", "Si", "Si", "Mo", "Mo", "Mo", "Mo", "Mo", "Si", "Si", "Si", "Si", "Si", "Si", "Si", "Si", "Si", "Si", "Mo", "Mo", "Mo", "Mo", "Mo", "Si", "Si", "Si", "Si", "Si", "Si", "Si", "Si", "Si", "Si", "Mo", "Mo", "Mo", "Mo", "Mo"], "cartesian_positions_angstrom": [[-4.156, -0.817, -15.567], [-4.155, -7.213, -15.563], [-4.162, -4.016, -15.566], [-8.161, -5.612, -15.512], [-8.159, -2.424, -15.514], [-6.432, -0.795, -14.639], [-6.434, -7.237, -14.643], [-6.443, -4.014, -14.632], [-10.471, -5.589, -14.532], [-2.451, -2.446, -14.537], [-8.759, -7.206, -13.661], [-0.734, -0.83, -13.664], [-4.746, -5.612, -13.638], [-4.742, -2.419, -13.644], [-8.688, -4.019, -13.478], [-11.079, -7.384, -12.704], [-3.052, -0.643, -12.703], [-3.092, -4.016, -12.556], [-8.105, -5.835, -11.582], [-8.101, -2.197, -11.582], [-3.939, -2.223, -11.12], [-3.941, -5.81, -11.115], [-6.184, -5.982, -10.01], [-6.182, -2.045, -10.012], [-9.829, -5.953, -9.849], [-1.808, -2.075, -9.851], [-6.028, -0.024, -8.566], [-6.028, -8.003, -8.566], [-6.079, -4.014, -8.515], [-9.993, -4.014, -8.379], [-4.021, -0.039, -7.127], [-4.021, -7.984, -7.127], [-4.052, -4.012, -7.094], [-8.001, -4.011, -6.998], [-4.017, -6.01, -5.673], [-8.017, -6.056, -5.666], [-8.017, -1.966, -5.667], [-4.017, -2.013, -5.674], [-6.015, -2.005, -4.253], [-2.005, -2.005, -4.253], [-6.015, -6.015, -4.253], [-10.024, -6.015, -4.253], [-6.015, 0.0, -2.835], [-2.005, 0.0, -2.835], [-6.015, -4.01, -2.835], [-2.005, -4.01, -2.835], [-4.01, -4.01, -1.418], [-8.019, -4.01, -1.418], [0.0, 0.0, -1.418], [-4.01, 0.0, -1.418], [-4.01, -2.005, 0.0], [-8.019, -2.005, 0.0], [-4.01, -6.015, 0.0], [-8.019, -6.015, 0.0], [-10.024, -6.015, 1.418], [-6.015, -6.015, 1.418], [-6.015, -2.005, 1.418], [-2.005, -2.005, 1.418], [-2.005, -4.01, 2.835], [-6.015, -4.01, 2.835], [-6.015, 0.0, 2.835], [-2.005, 0.0, 2.835], [-8.019, -8.019, 4.253], [-4.01, -8.019, 4.253], [-4.01, -4.01, 4.253], [-8.019, -4.01, 4.253], [-8.006, -6.038, 5.707], [-4.001, -6.026, 5.637], [-3.997, -1.981, 5.706], [-8.013, -1.993, 5.637], [-10.06, -6.05, 7.086], [-6.052, -1.969, 7.085], [-5.95, -6.066, 7.097], [-1.942, -1.953, 7.1], [-1.995, -4.006, 8.423], [-6.004, -4.012, 8.42], [-10.101, -8.019, 8.592], [-1.82, 0.001, 8.623], [-3.998, -3.788, 9.797], [-7.97, -8.02, 9.759], [-8.004, -4.235, 9.797], [-7.909, -0.003, 10.418], [-4.025, -1.834, 11.292], [-8.036, -6.185, 11.289], [-7.985, -2.46, 11.368], [-3.97, -5.562, 11.371], [-2.358, -1.589, 12.852], [-6.371, -6.429, 12.852], [-6.366, -3.179, 12.868], [-10.376, -4.832, 12.866], [-10.401, -8.02, 12.996], [-8.772, -3.174, 13.821], [-4.764, -4.85, 13.823], [-4.746, -1.612, 13.85], [-8.756, -6.405, 13.844], [-4.749, -8.02, 13.855], [-7.065, -4.798, 14.743], [-3.055, -3.221, 14.739], [-7.067, -8.019, 14.758], [-7.051, -1.637, 14.788], [-11.06, -6.384, 14.789], [-5.349, -6.42, 15.744], [-1.341, -1.602, 15.742], [-5.338, -3.214, 15.768], [-9.348, -4.804, 15.77], [-9.352, -8.018, 15.776], [-7.645, -3.208, 16.797], [-3.635, -4.812, 16.796], [-7.643, -6.41, 16.797], [-11.657, -8.019, 16.799], [-3.633, -1.607, 16.797], [-1.922, -3.208, 17.789], [-5.931, -4.812, 17.789], [-9.941, -6.414, 17.791], [-5.932, -8.02, 17.795], [-5.932, -1.604, 17.79], [-4.206, -3.203, 18.767], [-8.215, -4.81, 18.771], [-4.207, -6.412, 18.766], [-8.216, -8.017, 18.765], [-8.217, -1.602, 18.768], [-6.505, -3.206, 19.785], [-2.493, -4.809, 19.786], [-6.505, -6.413, 19.786], [-10.514, -8.014, 19.782], [-2.495, -1.603, 19.782], [-8.801, -3.21, 20.8], [-4.792, -4.808, 20.784], [-8.8, -6.41, 20.8], [-4.792, -8.022, 20.792], [-4.792, -1.594, 20.791], [-3.068, -3.208, 21.773], [-7.084, -4.806, 21.782], [-11.087, -6.406, 21.774], [-7.076, -8.02, 21.779], [-7.078, -1.593, 21.775], [-5.371, -3.211, 22.756], [-9.374, -4.808, 22.8], [-5.372, -6.404, 22.759], [-9.376, -8.005, 22.762], [-1.355, -1.609, 22.764]]}}], "notes_on_the_results": {"notes": ["in cell 3 the two interfaces together are rich in the semiconductor's anions, as the search could choose among a face's endings and add atoms; a real contact with fewer to draw on could have another barrier", "the chemical potentials given are in the middle of the range that the two crystals allow; the search could add or remove atoms at those, as if from a reservoir, and the interface energy includes what that gained; had the two crystals been their only source, with pure elements left over, the same cells would give about 2.5 J/m², or less if those elements reacted in turn", "the calculated gap is 0.2 to 0.4 eV narrower than the measured one"]}, "run_times": ["structure search with the learned potential PET-MAD, 4 runs (141 to 193 atoms): 506 to 1,035 s each on 16 vCPUs (AMD EPYC, Intel Xeon).", "r²SCAN relaxation in our DFT code, 3 runs (141 to 168 atoms): 129 to 397 s each on 16 vCPUs (AMD EPYC, Intel Xeon).", "r²SCAN single point in our DFT code (168 atoms): 405 s on 60 vCPUs (Intel Xeon).", "r²SCAN single point in our DFT code, 2 runs (141 to 156 atoms): 216 to 437 s each on 16 vCPUs (AMD EPYC, Intel Xeon)."]}